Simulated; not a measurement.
{"formula": "CdNi2TeO6", "space_group": "R3", "property": "effective masses", "method": {"name": "r²SCAN+U without spin–orbit coupling or phonons, as the bare bands' conductivity masses, averaged over each edge's carriers at 300 K", "program": "The DFT code and BoltzTraP2 26.3.1"}, "notes": ["A carrier's mass is the harmonic mean over directions.", "The distance to the next band is the least at one k-point, among the states within 0.1 eV of the edge.", "A density-of-states mass is that of one band with both spins which would hold as many carriers.", "The moments are held in their order, which a real crystal may have lost at 300 K. Another order, even of nearly the same energy, can halve or double a heavy mass.", "These masses can depend strongly on the U, and with the same U two codes differed by a quarter in one of our tests. Real carriers in such a crystal may hop as small polarons, which are left out.", "Coordinates of k are in the reciprocal axes of the conventional cell.", "The remaining notes are on the crystal's structure and ground state.", "In our tests on oxides of divalent Mn or Ni, the gap in r²SCAN with a U was mostly too narrow, by up to 1.8 eV.", "r²SCAN+U can choose the wrong magnetic order, or give one to a crystal that really has none."], "caution": "Some of these results are doubtful; see the notes after them.", "values": {"electron_mass_mₑ": 0.33, "electron_masses_by_direction_mₑ": {"in the ab plane": 0.34, "along c": 0.33}, "electron_density_of_states_mass_mₑ": 0.32, "effective_density_of_conduction_states_at_300_K_per_cm3": 4.5e+18, "conduction_bottom_at": "Γ", "distance_to_the_next_conduction_band_of_its_spin_eV": 1.97, "distance_to_the_conduction_bottom_of_the_other_spin_eV": 0.0, "hole_mass_mₑ": 5.9, "hole_masses_by_direction_mₑ": {"in the ab plane": 4.8, "along c": 11}, "hole_density_of_states_mass_mₑ": 9.4, "effective_density_of_valence_states_at_300_K_per_cm3": 7.2e+20, "valence_top_at": "zone-boundary point k = (0, 0, 1.5)", "distance_to_the_next_valence_band_of_its_spin_eV": 0.0, "distance_to_the_valence_top_of_the_other_spin_eV": 0.16}, "structure": {"cell": {"a": 5.247, "c": 14.23}, "sites": [["Cd", "3a", 0, 0, 0], ["Ni", "3a", 0, 0, 0.2085], ["Ni", "3a", 0, 0, 0.7198], ["Te", "3a", 0, 0, 0.5203], ["O", "9b", 0.0176, 0.3385, 0.1212], ["O", "9b", 0.0691, 0.7016, 0.2766]], "relaxed_in": "r²SCAN+U (U = 2.4 eV on Ni)", "starting_structure": "a calculated one from the Alexandria database"}, "ground_state": {"method": "r²SCAN+U", "program": "dft", "energy_above_hull_meV_per_atom": 8, "magnetic_order": "ferrimagnetic"}, "notes_on_the_results": {"notes": ["Two bands of one spin meet at the valence top, to within 5 meV.", "The remaining notes are on the crystal's structure and ground state.", "Its opposed Ni moments are equal, as in an antiferromagnet, and it counts as ferrimagnetic only because no symmetry relates their sites."], "on_the_method": {"known_error": "We have no test on magnets or on bands as narrow as its holes', whose masses depend strongly on the functional and the U, and whose real carriers often hop as small polarons."}}, "run_times": {"this_property": ["r²SCAN+U single point with band energies, 5 runs (10 atoms, 7×7×7 k-mesh, spin-polarised): from 11 s (bands at 78 k-points) to 41 s (bands at 299 k-points) on 16 vCPUs, summing to 1.9 min.", "BoltzTraP2, band interpolation and Boltzmann transport (10 atoms, 6 bands, 592 irreducible k-points): 10 s on 4 vCPUs (AMD EPYC).", "Together these used 32 vCPU-minutes."]}}